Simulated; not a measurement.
{"property": "adsorption energy beyond DFT", "adsorbate": "SiCl4", "adsorbate_name": "silicon tetrachloride", "adsorbate_formula": "Cl4Si", "surface": "dried amorphous SiO₂, with strained, exposed Si and 1.4 free OH per nm²", "series": ["Adsorption of the chlorosilanes on dried amorphous SiO₂, with strained, exposed Si and 1.4 free OH per nm², changing the number of Cl", "Adsorption of the methylchlorosilanes on dried amorphous SiO₂, with strained, exposed Si and 1.4 free OH per nm², changing the number of Cl", "Adsorption of the compounds SiX4 on dried amorphous SiO₂, with strained, exposed Si and 1.4 free OH per nm², changing the ligands", "Adsorption of the compounds MCl4 on dried amorphous SiO₂, with strained, exposed Si and 1.4 free OH per nm², changing the central atom M", "Adsorption of SiCl4 on amorphous SiO₂, changing how the surface is ended"], "definition": "The energy of the slab with one adsorbate, less those of the relaxed clean slab and the free adsorbate, so that a negative one means binding. It has no zero-point, thermal or spin–orbit term.", "slab": "The slab was cut from a glass that the learned potential PET-MAD-S 1.6 quenched from the melt, and that r²SCAN+rVV10 relaxed to zero stress. Its lower part is held, and the cut bonds there are capped with H or OH. That potential chose which silanols to condense, and annealed the top, and r²SCAN+rVV10 then chose among several forms. Its cell has 58 O, 29 Si and 8 H, and one adsorbate on one side, which is 0.69 per nm².", "structures": "A value beyond DFT is from single points on r²SCAN+rVV10's lattice and structures, and not at its own minimum. The structure with the adsorbate is the lowest found in which it stays whole, from poses that learned potentials proposed. No atom of it is within bonding distance of the surface. It accepts 1 hydrogen bond.", "methods": {"RPA": "Exact exchange and the RPA's correlation on PBEsol's orbitals, with PAW, cutoffs of 570 eV for the orbitals and 200 eV for the response, and the DFT code's own corrections for that cutoff and for the mesh. It takes the whole slab, without spin, in a cell 22 Å high, with the Γ point, and the free adsorbate in a box. rSE adds renormalised single excitations.", "CCSD(T)-corrected": "The slab's value in RPA+rSE, plus CCSD(T)'s less RPA+rSE's on the slab's atoms that lie round the adsorbate, which are cut alike from the clean slab. With H on their 15 cut bonds they make a cluster of 3 separate pieces, H8O5Si4, H4O3Si and H4OSi. CCSD(T) is MP2, extrapolated from triple- and quadruple-zeta sets with half of the counterpoise correction, plus its difference from MP2 in the smaller set, with frozen cores, frozen natural orbitals and a tolerance of 1 meV. The sets are correlation-consistent, with diffuse functions on Cl and O. The cluster's RPA is extrapolated like its MP2, and its functionals take the larger set.", "the functionals": "Plane-wave PAW DFT, with a dipole correction and Gaussian smearing of 0.01 eV, extrapolated to none. r²SCAN+rVV10 relaxed the slabs at a cutoff of 570 eV with the Γ point. rev-vdW-DF2, RPBE-D3, HSE06-D3 and ωB97M-V are self-consistent single points on those structures, at 510 eV (570 for ωB97M-V). D3 is the dftd3 library's, with zero damping for RPBE and Becke–Johnson damping for HSE06. The free adsorbate is in a box, at Γ. The DFT code's cutoffs are the middle of a smooth edge, and its single points have its search for lower electronic states. The slab's runs have no spin, and that with the adsorbate was tested for a magnetic state."}, "known_errors": {"beyond DFT": "This sort of face and adsorbate is unchecked against measurements. Against 14 measured energies of small molecules on hydroxylated silica, CCSD(T)-corrected erred by 0.43 eV (79%) on average, nearly all by binding too strongly, which missed our marks; r²SCAN+rVV10 erred by 0.51 eV (95%) in the same cases. All but one set a powder against the best site of one patch of glass, which is a hollow or a strained Si. In tests of convergence alone, a finer mesh or a higher response cutoff moved the RPA by 0.01 eV (1%) on average. A larger cluster moved the corrected value by 0.01 eV (1%). It also keeps the difference between RPA+rSE in plane waves and in Gaussians, which was 0.02 eV (2%) on average and 0.09 eV at most.", "the functionals": "Against 14 measured energies of small molecules on hydroxylated silica, r²SCAN+rVV10 failed our check. It missed them by 0.51 eV on average (95% of their mean), mostly binding too strongly, and changes between like cases by 0.30 eV (326%). The other methods' errors in the energies were 83% in rev-vdW-DF2, 78% in RPBE-D3, 101% in HSE06-D3 and 93% in ωB97M-V. All but one of those cases set a powder against the best site of a small patch of glass, which has deep hollows and strained Si. They leave out additions across a Si–O bond, by a rule made after the first results. On quartz, the one crystal, r²SCAN+rVV10's error was 5%. None of those adsorbates had Cl or Si. In 76 adsorptions of molecules on silicon and, less often, its oxide and nitride, mostly weak ones, the mean differences from our values corrected to CCSD(T) were 8% (0.05 eV) for r²SCAN+rVV10, 10% for rev-vdW-DF2, 12% for ωB97M-V, 15% for RPBE-D3 and 17% for HSE06-D3. In 70 random cases, two searches that were at least as thorough as this one differed by over 0.05 eV in five (by up to 1.2 eV, or about 50%), and in a sixth only one of them found a minimum with the molecule whole. So a lower structure is missed in a few per cent or more. In 25 cases, 1.3 to 2 times the area moved the energy by 0.02 eV on average (1%), and 0.19 at most. In 27 cases on nine crystalline faces, a slab half as thick again moved it by 0.01 eV on average (1%) and 0.08 at most, but on rutile TiO₂(110) the thickness moved it by up to 0.3 eV (12%). "}, "notes": ["This is one patch of 1.5 nm² of one glass, whose sites differ from each other and from other patches'. It has strained small rings, and hollows about 5 Å deep. Its two silanols are a vicinal pair, with no hydrogen bond. One top Si is strongly flattened, and may be unusually reactive.", "The energies here count from a higher, metastable form.", "In r²SCAN+rVV10 the search also met a lower product of a reaction, so the whole adsorbate is at best metastable."], "doubts": ["Some of these results are doubtful; see the notes after them."], "adsorption_energy_eV": {"CCSD(T)-corrected": -0.47, "RPA+rSE": -0.52, "RPA": -0.38, "r²SCAN+rVV10": -0.56, "rev-vdW-DF2": -0.49, "RPBE-D3": -0.5, "HSE06-D3": -0.71, "ωB97M-V": -0.62}, "agreement": "All the methods agree on the sign.", "by_how_much_each_binds_more_than_that_CCSD(T)_value_percent": {"RPA+rSE": 11, "RPA": -19, "r²SCAN+rVV10": 19, "rev-vdW-DF2": 4, "RPBE-D3": 6, "HSE06-D3": 51, "ωB97M-V": 32}, "parts_of_RPA+rSE_eV": {"without_correlation": 0.63, "RPA_correlation": -1.01, "single_excitations": -0.14}, "the_cluster": {"adsorption_energy_on_it_alone_eV": {"r²SCAN+rVV10": -0.34, "ωB97M-V": -0.35, "Hartree–Fock": 0.39, "MP2": -0.33, "RPA": -0.21, "RPA+rSE": -0.35, "CCSD(T)": -0.3}, "the_slab's_CCSD(T)_value_with_r²SCAN+rVV10_in_place_of_RPA+rSE_eV": -0.52, "whole_counterpoise_correction_of_extrapolated_MP2_eV": 0.017, "largest_T1_diagnostic": 0.012, "structure": {"about": "In Å, with z along the outward normal. The cluster's last 15 H are its caps.", "adsorbate": ["Si 0.00 0.00 0.00", "Cl 0.77 0.42 -1.81", "Cl 1.43 -0.55 1.32", "Cl -0.91 1.67 0.74", "Cl -1.37 -1.47 -0.18"], "cluster": ["O 0.14 2.74 -4.35", "Si -2.58 -1.06 -4.25", "Si 1.10 4.04 -4.07", "O -2.18 0.26 -3.34", "Si -2.75 1.80 -3.26", "O 3.29 -1.42 -2.82", "O -4.26 1.75 -2.66", "Si 3.61 -1.73 -1.26", "Si -2.74 4.20 -1.60", "O 2.32 -2.80 -1.04", "Si -4.60 1.99 -1.06", "O -3.84 3.41 -0.64", "O -2.00 2.93 -2.34", "O 3.95 -0.21 -0.75", "O -4.01 0.81 -0.13", "H -3.15 0.94 0.26", "H -0.58 2.70 -4.98", "H -2.24 -0.77 -5.67", "H -4.06 -1.21 -4.15", "H -1.92 -2.32 -3.83", "H 1.35 4.81 -5.31", "H 2.39 3.54 -3.54", "H 0.42 4.94 -3.09", "H -2.57 2.37 -4.62", "H 3.59 -1.69 -3.69", "H 4.75 -2.56 -0.81", "H -3.64 5.09 -2.39", "H -1.61 5.08 -1.20", "H 2.32 -3.67 -1.45", "H -6.08 1.86 -0.94", "H 4.16 0.68 -1.05"]}}, "notes_on_the_results": {"doubts": ["CCSD(T)'s value moves by 0.05 eV if r²SCAN+rVV10 takes RPA+rSE's place, so it is less sure than usual."]}, "run_times": ["r²SCAN+rVV10 and ωB97M-V on capped clusters or the free adsorbate, in a quadruple-zeta basis, in the DFT code (36 atoms): 9 s on one H200.", "r²SCAN+rVV10 and ωB97M-V on capped clusters or the free adsorbate, in a quadruple-zeta basis, in the DFT code (5 atoms): 4 s on 16 vCPUs (AMD EPYC).", "MP2 on capped clusters or the adsorbate, in triple- and quadruple-zeta bases, in the DFT code (36 atoms): 77 s on one H200.", "MP2 on capped clusters or the adsorbate, in triple- and quadruple-zeta bases, in the DFT code (5 atoms): 5 s on 16 vCPUs (AMD EPYC).", "the RPA on PBEsol's orbitals, for capped clusters or the adsorbate, in triple- and quadruple-zeta bases, in the DFT code (36 atoms): 97 s on one H200.", "the RPA on PBEsol's orbitals, for capped clusters or the adsorbate, in triple- and quadruple-zeta bases, in the DFT code (5 atoms): 8 s on 16 vCPUs (AMD EPYC).", "CCSD(T) on capped clusters or the free adsorbate, in a triple-zeta basis, in the DFT code (36 atoms): 24 s on one H200.", "CCSD(T) on capped clusters or the free adsorbate, in a triple-zeta basis, in the DFT code (5 atoms): 9 s on 16 vCPUs (AMD EPYC).", "the RPA on PBEsol's orbitals, in the DFT code (100 atoms): 77 s on one H200.", "the RPA on PBEsol's orbitals, in the DFT code (95 atoms): 72 s on one H100.", "the RPA on PBEsol's orbitals, for the free adsorbate, in the DFT code (5 atoms): 21 s on one H100."]}